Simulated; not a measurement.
{"material": "amorphous Ge₂₉Sb₁₂Se₃₇S₂₂", "family": "infrared chalcogenide glasses", "design": {"base": "Se", "second": "Ge", "second_percent": 29, "third": "S", "third_percent": 22, "fourth": "Sb", "fourth_percent": 12}, "nominal_atomic_percent": {"Ge": 29.0, "S": 22.0, "Sb": 12.0, "Se": 37.0}, "method": "One cell of this glass, which learned potentials quenched from the melt and DFT then relaxed. One cell's values scatter about the glass's. The melts were cooled under a load, which was chosen to bring six trial glasses near their measured densities. So fast a quench leaves more disorder than a real glass has, and the composition may really crystallise or unmix. VASP then calculated the cells in r²SCAN+rVV10 at one k-point, without spin. A learned potential proposes how the ions follow a strain or a field, and directions in which it slides are pinned. That can leave one cell's modulus a fifth too high. The moduli are Voigt's averages, an upper bound. Neighbours are counted within 0.4 Å of the sum of their covalent radii but not across four-membered rings, and their means are over the atoms. The mean bond length averages each kind of bond's median. The formation energy is from the elements' crystals and molecules, with no correction. The electrons' responses are plain r²SCAN's. The spectrum is of independent electrons on a finer mesh, with the empty bands raised by HSE06's shift. Tauc's line is fitted where α is 100,000 to 400,000 per cm. The index is at 1550 nm, from that spectrum alone. The index leaves out the defects' absorption, below the Tauc gap or under 0.25 eV in r²SCAN. A nearly gapless cell's index can be a fifth from the others'.", "check_against_measurements": {"summary": "Against measurements on chalcogenide films and glasses, this method's mean error, and its root-mean-square error in a change, were: density 3% low and 4% (32 cases, and 1 with no value); Young's modulus 14% low and 20% (32 cases); index 7% high and 11% (18 cases); dielectric constant κ 4% high and 24% (8 cases, and 2 with no value); Tauc gap 22% low and 29% (27 cases). Over amorphous materials of all sorts, they were 1% high and 2% for 50 bond lengths, and 1% high and 13% for 53 coordination numbers. Between like materials the Tauc gap did no better than predicting no change. There were too few cases to judge dielectric constant κ. No formation energy or thermal conductivity was compared.", "properties": {"density": {"bar": "met", "least_change_taken_as_resolved": "10%"}, "Young's modulus": {"bar": "missed, with an error in a change of 20%, against a bar of 13% and 44% for predicting no change", "least_change_taken_as_resolved": "22%"}, "refractive index": {"bar": "missed, with an error in a change of 11%, against a bar of 3.5% and 22% for predicting no change", "least_change_taken_as_resolved": "13%"}, "mean bond length": {"bar": "missed, with an error in a change of 2.7% among films, against a bar of 2% and 22% for predicting no change", "least_change_taken_as_resolved": "4%"}, "mean coordination number": {"bar": "missed, with an error in a change of 13% (15% among films), against a bar of 10% and 69% for predicting no change", "least_change_taken_as_resolved": "17%"}}, "failed": {"Tauc gap, between like materials": "an error in a change of 29%, against a bar of 9% and 24% for predicting no change"}}, "atoms_in_the_cell": {"Ge": 29, "S": 22, "Sb": 12, "Se": 37}, "density_g_per_cm3": 4.229, "youngs_modulus_gpa": 23.47, "mean_coordination": 2.8, "mean_bond_length_angstrom": 2.432, "formation_energy_ev_per_atom": -0.195, "static_dielectric_constant": 17.167, "refractive_index": 2.823, "tauc_gap_ev": 1.508, "bulk_modulus_gpa": 16.585, "shear_modulus_gpa": 9.283, "electronic_dielectric_constant": 7.652, "hse06_gap_between_levels_at_gamma_ev": 1.218, "failures": [], "structure_from_the_learned_potential": {"cubic_cell_side_angstrom": 14.069, "positions_angstrom": {"Ge": [[2.418, 2.585, 8.937], [4.839, 2.156, 11.455], [13.531, 4.98, 0.43], [1.613, 6.293, 0.924], [12.458, 2.984, 7.208], [7.692, 7.12, 5.234], [12.021, 9.593, 12.797], [3.127, 8.577, 9.719], [10.105, 11.01, 5.458], [7.476, 1.46, 8.829], [4.56, 7.048, 3.811], [2.147, 10.561, 7.041], [0.33, 5.399, 5.225], [10.96, 5.768, 12.935], [12.188, 12.836, 3.094], [3.117, 1.624, 5.77], [1.924, 6.935, 6.512], [6.441, 7.615, 7.53], [5.749, 10.018, 1.55], [8.393, 9.029, 3.837], [3.707, 10.227, 12.943], [10.077, 8.397, 10.321], [0.047, 8.057, 12.258], [1.366, 13.111, 4.271], [10.642, 13.165, 13.718], [11.892, 7.474, 5.79], [7.762, 0.592, 12.415], [9.589, 5.367, 7.916], [13.368, 1.881, 4.108]], "S": [[2.134, 9.82, 11.353], [0.215, 0.441, 5.611], [2.281, 0.176, 2.63], [0.639, 11.169, 8.578], [2.583, 0.365, 8.677], [3.974, 9.949, 8.161], [9.606, 4.399, 11.843], [13.047, 5.294, 7.015], [2.364, 3.525, 6.961], [7.92, 10.822, 5.201], [2.707, 6.055, 2.927], [10.126, 7.879, 12.619], [6.416, 3.222, 12.573], [11.678, 9.981, 10.501], [10.964, 10.555, 7.452], [2.636, 11.763, 0.063], [9.43, 0.945, 10.512], [13.125, 5.694, 12.295], [5.279, 1.619, 7.131], [4.131, 3.611, 9.953], [12.866, 0.692, 2.259], [10.38, 3.338, 8.294]], "Sb": [[5.64, 2.954, 0.964], [9.108, 1.445, 2.819], [11.093, 2.424, 11.594], [6.576, 8.591, 11.862], [5.755, 0.107, 0.5], [6.062, 3.691, 5.567], [6.587, 14.051, 5.764], [2.362, 3.017, 0.434], [10.463, 12.465, 10.364], [12.977, 12.03, 6.957], [0.6, 0.142, 10.126], [4.013, 12.433, 2.024]], "Se": [[11.19, 6.784, 9.065], [8.076, 9.392, 9.687], [11.432, 2.835, 4.889], [13.87, 2.686, 0.002], [2.779, 5.251, 13.191], [1.003, 3.504, 3.77], [7.572, 13.533, 2.248], [11.282, 5.436, 1.178], [4.919, 9.35, 3.803], [3.115, 12.272, 5.665], [9.761, 5.841, 5.505], [7.352, 5.521, 8.592], [8.056, 3.488, 1.669], [0.757, 8.426, 0.496], [0.415, 2.739, 10.191], [10.843, 9.352, 3.903], [7.949, 13.292, 7.816], [1.499, 7.028, 8.9], [10.863, 11.708, 1.495], [4.551, 2.654, 3.853], [8.212, 2.029, 5.314], [3.122, 1.162, 12.778], [10.328, 1.439, 13.969], [5.94, 0.241, 10.527], [13.18, 6.793, 3.794], [12.377, 12.923, 12.122], [4.827, 7.171, 10.524], [4.536, 8.365, 0.093], [1.236, 8.995, 5.524], [4.291, 6.415, 6.158], [5.592, 10.972, 11.716], [8.8, 12.132, 12.604], [6.602, 5.821, 3.436], [10.769, 13.262, 4.999], [12.385, 13.935, 8.632], [8.004, 9.087, 1.517], [14.008, 11.364, 3.496]]}}, "structure_relaxed_by_dft": {"cubic_cell_side_angstrom": 14.136, "positions_angstrom": {"Ge": [[2.41, 2.452, 8.952], [4.683, 2.007, 11.626], [13.36, 5.177, 0.251], [1.36, 6.376, 0.493], [12.678, 2.958, 7.355], [8.157, 7.336, 5.736], [12.114, 9.577, 12.82], [3.175, 8.636, 9.635], [10.184, 10.947, 5.375], [7.073, 1.425, 8.79], [4.844, 6.516, 3.747], [2.23, 10.541, 6.937], [0.396, 5.411, 5.35], [10.767, 5.915, 12.894], [12.258, 12.881, 3.116], [2.796, 2.037, 5.433], [2.136, 6.917, 6.445], [6.826, 7.765, 7.964], [5.916, 10.0, 1.477], [7.786, 9.041, 3.959], [3.727, 10.232, 12.89], [10.223, 8.597, 10.317], [14.075, 7.98, 11.97], [1.404, 13.152, 4.271], [10.66, 13.321, 13.819], [12.306, 7.981, 5.675], [7.845, 0.637, 12.416], [10.039, 5.541, 8.083], [13.339, 1.777, 4.291]], "S": [[2.199, 9.882, 11.273], [0.211, 0.305, 5.703], [2.433, 0.155, 2.658], [0.664, 11.04, 8.465], [2.504, 0.239, 8.636], [4.066, 10.02, 8.107], [9.398, 4.4, 11.985], [13.35, 5.212, 7.215], [2.529, 3.674, 7.123], [7.977, 10.954, 5.193], [2.434, 5.581, 2.195], [10.09, 8.095, 12.589], [6.18, 3.258, 12.699], [11.722, 10.26, 10.523], [10.907, 10.594, 7.467], [2.657, 11.775, 14.067], [9.427, 1.105, 10.559], [12.885, 5.735, 12.157], [5.124, 1.333, 7.189], [4.158, 3.398, 9.977], [12.964, 0.706, 2.35], [10.689, 3.472, 8.528]], "Sb": [[5.491, 2.805, 0.952], [8.977, 1.606, 2.942], [11.013, 2.533, 11.764], [6.538, 8.478, 11.939], [5.823, 14.098, 0.498], [5.949, 3.783, 6.078], [6.555, 14.038, 5.809], [2.271, 3.314, 0.577], [10.502, 12.66, 10.389], [12.998, 11.934, 6.947], [0.633, 14.125, 10.193], [3.994, 12.381, 1.951]], "Se": [[11.54, 7.05, 9.185], [8.145, 9.429, 9.622], [11.457, 2.794, 5.093], [13.79, 2.864, 0.267], [2.398, 5.147, 12.846], [0.951, 3.401, 3.976], [7.629, 13.629, 2.363], [11.155, 5.717, 1.082], [5.342, 9.169, 3.791], [3.158, 12.333, 5.653], [10.302, 6.162, 5.742], [7.786, 5.627, 8.779], [7.846, 3.526, 1.665], [0.66, 8.548, 0.2], [0.437, 2.587, 10.282], [11.113, 9.371, 3.898], [7.861, 13.327, 7.893], [1.529, 7.129, 8.796], [10.985, 11.786, 1.453], [4.502, 3.313, 4.02], [8.06, 2.086, 5.454], [3.018, 1.092, 12.956], [10.282, 1.492, 0.023], [5.907, 0.141, 10.682], [13.346, 6.702, 3.788], [12.359, 13.232, 12.164], [4.824, 7.156, 10.469], [4.581, 8.353, 14.126], [1.48, 8.96, 5.334], [4.484, 6.624, 6.254], [5.707, 10.905, 11.748], [8.809, 12.292, 12.704], [7.174, 5.625, 4.342], [10.816, 13.246, 5.0], [12.484, 13.87, 8.65], [8.193, 9.051, 1.611], [14.111, 11.414, 3.505]]}}, "run_times": ["melt and quench on a learned NEP in LAMMPS, and an anneal on PET-MAD-S 1.6, 6 runs (100 atoms): 859 to 1,328 s each on 4 vCPUs (AMD EPYC).", "r²SCAN+rVV10 relaxation in VASP, 6 runs (100 atoms): 826 to 1,660 s each on 16 vCPUs (AMD EPYC, Intel Xeon).", "r²SCAN response to a field in VASP, 4 runs (100 atoms): 1,009 to 3,182 s each on 16 vCPUs (AMD EPYC, Intel Xeon).", "r²SCAN+rVV10 force constants in VASP, 4 runs (100 atoms): 381 to 852 s each on 16 vCPUs (AMD EPYC, Intel Xeon).", "r²SCAN+rVV10 elastic constants in VASP, 6 runs (100 atoms): 584 to 1,120 s each on 16 vCPUs (AMD EPYC, Intel Xeon).", "HSE06 levels in VASP, 4 runs (100 atoms): 148 to 245 s each on 16 vCPUs (AMD EPYC, Intel Xeon).", "r²SCAN optical spectrum in VASP, 4 runs (100 atoms): 430 to 660 s each on 16 vCPUs (AMD EPYC, Intel Xeon)."]}